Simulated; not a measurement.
{"formula": "K4GeSiSe6", "space_group": "P1", "property": "band gap", "method": {"name": "HSE06, without phonons or spin–orbit coupling, but for the values that name the coupling", "program": "dft", "known_error": "In our tests on 150 semiconductors to which it gave 1 to 4 eV, HSE06 missed the measured gap by 0.3 eV on average, and was up to about 1 eV too narrow in ionic ones."}, "notes": ["HSE06's band edges were sought on its k-mesh, at points where the ground state's bands lie at or near their edges, and where its own levels pointed to a narrower gap. So a place that symmetry doesn't fix is usually taken from those bands, and is only rough.", "Coordinates of k are in the reciprocal axes of the conventional cell."], "values": {"band_gap_eV": 2.77, "gap_type": "indirect", "valence_top_at": "near k = (0.03, 0.39, 0.34)", "conduction_bottom_at": "zone-boundary point k = (0, 0.5, 0)", "least_direct_gap_eV": 2.87, "least_direct_gap_at": "near k = (−0.03, 0.36, 0.07)", "band_gap_with_spin_orbit_eV": 2.75}, "structure": {"cell": {"a": 6.819, "b": 7.346, "c": 8.466, "alpha": 74.27, "beta": 71.91, "gamma": 66.48}, "sites": [["K", "1a", 0, 0, 0], ["K", "1a", 0.1943, 0.403, 0.2429], ["K", "1a", 0.4533, 0.7396, 0.4342], ["K", "1a", 0.7467, 0.6573, 0.8069], ["Ge", "1a", 0.4615, 0.2578, 0.8069], ["Si", "1a", 0.737, 0.1409, 0.4359], ["Se", "1a", 0.2574, 0.5869, 0.8374], ["Se", "1a", 0.383, 0.1537, 0.589], ["Se", "1a", 0.4722, 0.0112, 0.0419], ["Se", "1a", 0.7269, 0.378, 0.207], ["Se", "1a", 0.8265, 0.2395, 0.6412], ["Se", "1a", 0.9377, 0.8239, 0.4034]], "relaxed_in": "r²SCAN+rVV10", "starting_structure": "a calculated one from the Open Quantum Materials Database"}, "ground_state": {"method": "r²SCAN+rVV10", "program": "dft", "energy_above_hull_meV_per_atom": 1, "band_gap_eV": 2.14, "magnetic_order": "none"}, "notes_on_the_results": {"notes": ["The gap with spin–orbit coupling is HSE06's, less the 0.02 eV that the coupling takes from the gap in r²SCAN on this structure."]}, "run_times": {"this_property": ["HSE06 single point with band energies (12 atoms, 36 k-points, bands at 8 k-points): 26 s on 32 vCPUs (Intel Xeon).", "r²SCAN single point (12 atoms, 36 k-points): 18 s on 4 vCPUs (AMD EPYC).", "r²SCAN single point (12 atoms, 120 k-points): 19 s on 16 vCPUs (AMD EPYC).", "r²SCAN single point with band energies, 3 runs (12 atoms, 36 k-points): from 13 s (bands at 60 k-points) to 21 s (bands at 131 k-points) on 16 vCPUs (AMD EPYC), summing to 47 s.", "r²SCAN single point with band energies (12 atoms, 36 k-points, bands at 15 k-points): 24 s on 4 vCPUs (AMD EPYC).", "r²SCAN+SOC single point with band energies (12 atoms, 36 k-points, with a search for the band edges over many further k-points): 2.1 min on 16 vCPUs (Intel Xeon).", "Together these used 68 vCPU-minutes.", "Of these, the runs added for a study of the band edges with spin–orbit coupling (methods run: r²SCAN, r²SCAN+SOC) used 54 vCPU-minutes.", "A calculation may also rest on runs that weren't added for it."]}}